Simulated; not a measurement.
{"formula": "Pr4Bi3", "space_group": "I-43d", "property": "orbital make-up of the electronic states", "method": {"name": "r²SCAN+rVV10, with Löwdin's projections of the states", "program": "our DFT code", "known_error": "In our tests on 61 crystals, our DFT code and VASP agreed within 0.05 eV on a centre and 1 point on a share nine times in ten, but another choice of orbitals often changes a share by 10 to 60% of itself, and typically moves a centre by 0.1 eV, or by 0.3 for an early metal's d and 0.7 for a metal's p."}, "notes": ["Our DFT code projects the states on free atoms' orbitals, made orthogonal by Löwdin's method, and our own script averages over energy, so counts and shares are approximate.", "A shell's centre is the mean energy of the middle 80% of its filled states, over all its element's atoms, and its marks are the means around their 10% and 90% points. Its count includes its share of the bonds, so a formally empty shell has one too.", "Energies are from the Fermi level, and states are counted down to −17 eV. A shell may have gaps between its marks, so its centre is a mean and needn't be a level. Weight in a distant band can pull a mark far out, and the centre too.", "Densities of states are of both spins, and are converged to about 5%, except beside narrow peaks and in dips. Those at the Fermi level are averaged over about 0.1 eV, so beside a steep edge they take in its tail.", "The rest of the states lies in shells that aren't named, such as most elements' outer s, or in no orbital, as between the atoms. Most metals' empty p shells aren't projected on, so their neighbours' counts and shares take in part of that weight.", "The d shell of Pr is wide enough to take in part of the neighbours' states, so its weight in the filled states and at the Fermi level can be too high.", "These states are calculated without spin–orbit coupling, which would split Bi 6p.", "The remaining notes are on the crystal's structure and ground state.", "Pr is calculated as trivalent, with its 4f electrons held in the core, so their moment and levels are left out. Its PAW file is pslibrary's, regenerated with an added f projector that was set by agreement with VASP.", "The ground state's values with spin–orbit coupling are our DFT code's without it, plus the changes that VASP finds in r²SCAN, since our DFT code can't add it with our PAW files that hold 4f electrons in the core."], "caution": "The crystal's structure or ground state is in some doubt; see the notes after the results.", "structure": {"cell": {"a": 9.72}, "sites": [["Pr", "16c", 0.0708, 0.0708, 0.0708], ["Bi", "12a", 0.375, 0, 0.25]], "relaxed_in": "r²SCAN+rVV10", "starting_structure": "a calculated one from the Materials Project"}, "values": {"filled_shells": {"Pr 5d": {"electrons_per_atom": 2.2, "centre_eV": -2.05, "lower_mark_eV": null, "upper_mark_eV": -0.2}, "Bi 6s": {"electrons_per_atom": 1.6, "centre_eV": -11.08, "lower_mark_eV": -11.3, "upper_mark_eV": -10.8}, "Bi 6p": {"electrons_per_atom": 3.7, "centre_eV": -2.63, "lower_mark_eV": -3.8, "upper_mark_eV": -1.7}}, "states_at_the_fermi_level_per_eV_per_atom": 0.84, "mean_states_per_eV_per_atom_in_ranges_from_the_fermi_level": {"−1.5 to 0 eV": 0.33, "−0.3 to 0 eV": 0.61, "0 to 0.3 eV": 0.72, "0 to 1.5 eV": 0.76}, "shares_at_the_fermi_level_percent": {"Pr 5d": 88, "Bi 6p": 6, "the rest": 6}, "states_at_the_fermi_level_per_eV_per_atom_of_its_element": {"Pr 5d": 1.3, "Bi 6s": 0.008, "Bi 6p": 0.11}}, "ground_state": {"method": "r²SCAN+rVV10", "program": "our DFT code", "energy_above_hull_meV_per_atom": 23, "magnetic_order_without_4f_moments": "ferromagnetic"}, "notes_on_the_results": {"notes": ["Part of Pr 5d lies far down, among the s bands, which pull its lower mark down to −6.2 eV, so that isn't given as a value.", "Within 1.5 eV of the Fermi level the density of states, per eV and atom and averaged over about 0.1 eV, is highest (0.99) at +0.50 eV. Within 1.5 eV of the Fermi level it is lowest (0.028) at −0.95 eV.", "The remaining notes are on the crystal's structure and ground state.", "DFT often gives a metal weak moments, outside its 4f shells, that the real one lacks, so this one's may not be real."]}, "run_times": {"this_property": ["Our DFT code, r²SCAN+rVV10 single point with density of states (14 atoms, 5×5×5 k-mesh, 10×10×10 k-mesh for the density of states, spin-polarised): 4.4 min on 16 vCPUs (AMD EPYC)."]}}